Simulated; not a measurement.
{"material": "amorphous SiO₂/largely crystalline HfO₂ with an oxide layer of 50% Mo and 50% Pr", "family": "dipole layers between amorphous silica and largely crystalline hafnia", "design": {"dopant": "Pr", "codopant": "Mo", "share": 50}, "added_cations_1e14_per_cm2": {"Mo": 3.63, "Pr": 3.63}, "method": "Learned potentials made this structure. NEP89 quenched the two films, and PET-MAD relaxed them, and then, with every mass set to 25 u, melted the middle of the stack at 5000 K, held it at 3200 K for 4.5 ps, cooled it to 1400 K in 9 ps and then to 100 K, and relaxed it. r²SCAN in our DFT code at 500 eV (PAW, Γ point, dipole correction) then relaxed it for up to 12 steps, towards 0.12 eV/Å. Atoms tagged 0 stayed where the potentials put them, and those tagged 2 moved as one body. The undoped stacks' and crystalline oxides' values were calculated beforehand in our DFT code, with the same PAW files. A threshold shift is the vacuum step of a blank, which is the same stack with a layer of HfO₂, less this stack's. The learned potential is poor for open 4f shells, so it melted La in place of Pr, and only the DFT relaxation tells the two apart. There Pr is trivalent, with its 4f electrons held in the core, so their levels are left out of the gap.", "check_against_measurements": "This method missed its check: for six elements, differences between mean shifts were 0.32 V off, where 0.25 was allowed and predicting no change gives 0.44. That supports a large change's direction, and not its size. The other quantities are unchecked. No measured shift was compared for Mo. No measured shift was compared for Pr.", "limits": "There is no silicon channel, gate metal or fixed charge, and the layer was put at the interface by hand. The potentials have no explicit long-range electrostatics. PET-MAD's energies favour large dipoles more than r²SCAN's do, so it probably exaggerates differences between layers. The slab's free faces can set its gap. The melt's height is fixed by an assumed volume for each oxide, which the added thickness mostly repeats.", "note": "This is one small glass. Its step scatters from glass to glass by 0.6 to 1.2 V, depending on the layer, so only the mean of many is a prediction. A state's shares are as our DFT code divides it among the atoms, and another division would give other shares.", "caution": "Some of these results are doubtful; see the notes after them.", "zero_of_the_shifts": "The blank only adds HfO₂ to HfO₂, which should shift nothing, yet its vacuum step lies 0.26 ± 0.05 V from that of the stack with no layer, for an unknown cause. So the zero of these shifts is unsure by about that much, and those from the blank were mostly more negative than the measured ones.", "threshold_shift_of_all_cells_V": {"mean": -0.447, "standard_error": 0.077, "cells": 127, "mean_from_the_stack_with_no_layer": -0.185}, "r2SCAN": {"vacuum_step_hafnia_less_silica_eV": -0.277, "slab_gap_eV": 2.551, "highest_filled_state_shares": {"Si": 0.0, "O": 0.96, "Hf": 0.04, "Mo": 0.0, "Pr": 0.0}, "lowest_empty_state_shares": {"Si": 0.01, "O": 0.39, "Hf": 0.01, "Mo": 0.57, "Pr": 0.02}, "threshold_shift_V": -0.99, "largest_force_left_eV_per_angstrom": 0.191, "dopants": {"Mo": {"effective_coordination_number": 3.95, "oxygen_bond_angstrom": 1.784, "share_of_its_oxygens_on_Si": 0.35, "share_of_its_oxygens_on_Hf": 0.18}, "Pr": {"effective_coordination_number": 6.16, "oxygen_bond_angstrom": 2.442, "share_of_its_oxygens_on_Si": 0.22, "share_of_its_oxygens_on_Hf": 0.52}}, "Si_O_Si_bridges": 43, "oxygens_on_one_Si": 10, "O_O_bonds": 0}, "structure_from_the_learned_potentials": {"cell_angstrom": [10.5, 10.5, 30.0], "elements": "Si O Si O O O O O O Si O O Si O O O Si O O O Si O O O Si O O O O O Si O Si Si Si Si Si Si O O O O O Si Si O O O Si O O Si O Si Si O O Si O Si O O O O Si O O O O O Si O O O O Hf O O O O Hf O O Hf O Hf Hf O O O O O Hf O Hf O Hf O Hf Hf Hf O Hf O Hf O Hf O Hf O O Hf O O Hf O Hf O O O O O O Hf Hf Hf Hf O O O O Hf O O O O O O O O O Hf O O O O O O Mo O Pr O O Pr O O Mo Mo Pr O Mo O O O O O O Pr O O", "tags": "11010110011110111000000011111010111100011100100100101001100110111001000112222112122212121111211211121212221122211211221112111221122222221111221211111111111111111111111111", "positions_angstrom": [[9.063, 7.325, 11.784], [4.782, 6.428, 16.407], [9.562, 9.841, 6.446], [8.994, 0.753, 12.242], [8.583, 8.67, 5.838], [9.845, 6.001, 12.3], [1.764, 1.489, 12.01], [3.155, 3.699, 8.001], [9.185, 4.072, 5.741], [3.27, 5.573, 11.491], [2.864, 0.534, 9.712], [0.324, 0.204, 10.156], [8.298, 8.28, 9.345], [2.905, 9.26, 7.733], [4.272, 8.904, 10.239], [5.82, 3.286, 10.091], [3.02, 9.458, 9.336], [1.441, 1.63, 7.436], [7.373, 2.01, 5.92], [2.531, 6.176, 7.451], [7.741, 3.559, 6.372], [5.068, 5.57, 7.73], [2.299, 7.861, 5.51], [6.284, 1.317, 8.192], [1.583, 1.234, 10.438], [1.312, 2.702, 9.732], [9.871, 8.415, 9.009], [4.59, 4.726, 11.947], [5.869, 1.341, 15.308], [8.574, 0.166, 7.463], [7.927, 0.405, 11.104], [7.752, 3.458, 8.028], [3.963, 8.562, 11.834], [6.897, 2.532, 9.12], [5.908, 3.778, 11.691], [5.198, 2.445, 14.343], [7.122, 0.737, 6.936], [2.515, 6.272, 5.833], [0.587, 4.054, 7.456], [3.153, 10.202, 15.071], [5.781, 2.563, 12.829], [3.287, 5.513, 9.863], [2.121, 0.061, 5.532], [1.067, 1.28, 5.868], [6.735, 9.057, 12.862], [4.037, 5.784, 5.356], [10.129, 0.573, 5.533], [1.798, 8.574, 9.944], [3.575, 5.255, 8.285], [0.416, 9.106, 6.957], [7.399, 4.289, 11.971], [7.108, 8.424, 6.537], [10.219, 8.457, 11.561], [5.492, 5.781, 6.17], [1.964, 9.177, 6.407], [7.998, 9.697, 10.044], [3.609, 2.123, 14.074], [1.657, 3.068, 8.173], [7.347, 8.009, 8.096], [0.627, 5.518, 13.237], [8.233, 7.048, 10.404], [6.373, 9.893, 6.377], [3.297, 7.108, 11.952], [1.878, 5.083, 12.254], [0.295, 9.073, 10.17], [0.985, 2.749, 5.158], [1.237, 5.369, 5.285], [7.874, 1.82, 10.246], [6.233, 7.219, 5.904], [6.572, 4.59, 5.844], [0.334, 4.105, 5.856], [6.617, 10.389, 11.941], [7.305, 2.508, 17.46], [2.321, 8.222, 23.021], [0.558, 3.288, 24.836], [4.07, 7.108, 23.308], [5.816, 5.702, 22.822], [0.585, 1.575, 21.183], [3.972, 1.624, 21.102], [7.574, 0.482, 24.773], [5.824, 0.255, 20.7], [4.066, 3.292, 24.834], [0.565, 0.48, 24.779], [4.064, 1.857, 23.31], [9.331, 1.542, 19.341], [0.57, 7.105, 23.314], [9.285, 5.556, 20.6], [7.562, 3.291, 24.832], [7.359, 4.415, 20.485], [7.608, 6.818, 21.173], [2.367, 9.436, 19.036], [2.223, 4.034, 19.141], [9.313, 4.441, 24.409], [7.31, 5.323, 16.765], [5.825, 5.728, 20.728], [2.309, 0.445, 22.824], [9.34, 0.086, 20.692], [2.409, 6.893, 19.24], [7.732, 2.75, 19.434], [2.312, 4.44, 24.409], [2.307, 0.195, 20.767], [5.814, 2.973, 23.014], [0.654, 8.116, 19.466], [4.063, 5.732, 24.776], [0.56, 1.855, 23.307], [4.077, 8.54, 24.836], [5.809, 1.05, 17.388], [0.582, 6.855, 21.142], [5.815, 4.442, 24.403], [7.57, 8.541, 24.834], [5.821, 8.225, 23.013], [4.032, 8.185, 19.499], [0.487, 4.368, 20.897], [9.313, 5.701, 22.829], [2.316, 5.445, 20.667], [5.672, 7.003, 19.146], [9.323, 9.693, 24.405], [9.324, 8.223, 23.021], [2.165, 1.512, 19.239], [9.337, 4.053, 18.952], [7.556, 10.34, 16.912], [0.575, 8.538, 24.842], [3.025, 9.725, 12.479], [3.838, 2.822, 19.327], [0.521, 2.852, 19.478], [7.566, 1.857, 23.303], [5.823, 9.69, 24.404], [9.086, 7.301, 16.052], [7.495, 9.629, 20.501], [5.818, 0.448, 22.822], [7.561, 5.734, 24.781], [7.57, 7.108, 23.309], [4.067, 0.482, 24.778], [2.311, 2.969, 23.024], [9.319, 0.448, 22.818], [2.307, 5.697, 22.826], [4.13, 9.557, 20.962], [0.005, 4.253, 14.034], [4.053, 6.918, 21.188], [5.286, 3.898, 15.109], [0.564, 5.73, 24.786], [2.322, 9.691, 24.41], [0.63, 9.502, 21.002], [9.312, 2.975, 23.016], [1.071, 1.049, 14.51], [9.543, 6.823, 19.078], [8.585, 1.915, 14.824], [7.548, 1.586, 21.19], [0.281, 7.041, 16.034], [1.011, 8.279, 17.074], [1.825, 0.501, 17.059], [0.515, 5.498, 16.783], [7.04, 9.612, 14.361], [9.186, 2.989, 12.483], [0.949, 6.765, 14.282], [3.948, 1.711, 17.439], [5.604, 4.958, 16.624], [2.545, 0.654, 13.714], [9.403, 3.661, 16.458], [5.81, 1.83, 19.348], [8.194, 0.206, 15.261], [0.477, 2.374, 17.368], [5.017, 4.204, 18.133], [7.944, 7.981, 12.746], [9.701, 9.945, 15.32], [9.668, 9.437, 18.971], [5.312, 8.36, 12.716], [7.686, 8.264, 18.55], [4.211, 4.398, 20.677], [5.437, 9.816, 18.656]]}, "structure_after_r2SCAN": {"cell_angstrom": [10.5, 10.5, 30.0], "elements": "Si O Si O O O O O O Si O O Si O O O Si O O O Si O O O Si O O O O O Si O Si Si Si Si Si Si O O O O O Si Si O O O Si O O Si O Si Si O O Si O Si O O O O Si O O O O O Si O O O O Hf O O O O Hf O O Hf O Hf Hf O O O O O Hf O Hf O Hf O Hf Hf Hf O Hf O Hf O Hf O Hf O O Hf O O Hf O Hf O O O O O O Hf Hf Hf Hf O O O O Hf O O O O O O O O O Hf O O O O O O Mo O Pr O O Pr O O Mo Mo Pr O Mo O O O O O O Pr O O", "tags": "11010110011110111000000011111010111100011100100100101001100110111001000112222112122212121111211211121212221122211211221112111221122222221111221211111111111111111111111111", "positions_angstrom": [[8.981, 7.357, 11.744], [5.513, 6.78, 16.026], [9.562, 9.841, 6.446], [8.619, 0.799, 12.408], [8.583, 8.67, 5.838], [9.798, 6.016, 12.143], [1.985, 1.603, 12.003], [3.155, 3.699, 8.001], [9.185, 4.072, 5.741], [3.229, 5.6, 11.447], [2.854, 0.549, 9.681], [0.324, 0.319, 10.347], [8.259, 8.405, 9.343], [2.905, 9.26, 7.733], [4.231, 8.874, 10.225], [5.747, 3.392, 9.95], [2.987, 9.465, 9.34], [1.441, 1.63, 7.436], [7.373, 2.01, 5.92], [2.531, 6.176, 7.451], [7.741, 3.559, 6.372], [5.068, 5.57, 7.73], [2.299, 7.861, 5.51], [6.284, 1.317, 8.192], [1.645, 1.299, 10.477], [1.326, 2.732, 9.729], [9.822, 8.635, 9.032], [4.563, 4.777, 11.897], [6.316, 1.62, 15.01], [8.574, 0.166, 7.463], [7.67, 0.444, 11.155], [7.752, 3.458, 8.028], [3.933, 8.542, 11.828], [6.852, 2.565, 9.093], [5.942, 4.014, 11.487], [5.499, 2.663, 14.115], [7.122, 0.737, 6.936], [2.515, 6.272, 5.833], [0.587, 4.054, 7.456], [3.765, 10.434, 14.883], [6.182, 2.789, 12.619], [3.284, 5.553, 9.83], [2.121, 0.061, 5.532], [1.067, 1.28, 5.868], [6.626, 9.019, 12.889], [4.037, 5.784, 5.356], [10.129, 0.573, 5.533], [1.724, 8.655, 9.958], [3.575, 5.255, 8.285], [0.416, 9.106, 6.957], [7.371, 4.698, 11.609], [7.108, 8.424, 6.537], [10.117, 8.529, 11.588], [5.492, 5.781, 6.17], [1.964, 9.177, 6.407], [7.897, 9.815, 10.037], [3.95, 2.29, 13.779], [1.657, 3.068, 8.173], [7.347, 8.009, 8.096], [0.603, 5.601, 13.071], [8.206, 7.141, 10.337], [6.373, 9.893, 6.377], [3.196, 7.125, 11.916], [1.832, 5.075, 12.12], [0.243, 9.19, 10.249], [0.985, 2.749, 5.158], [1.237, 5.369, 5.285], [7.744, 1.881, 10.311], [6.233, 7.219, 5.904], [6.572, 4.59, 5.844], [0.334, 4.105, 5.856], [6.36, 10.295, 11.868], [7.928, 2.756, 17.187], [2.94, 8.588, 22.712], [1.177, 3.655, 24.527], [4.688, 7.475, 22.999], [6.434, 6.068, 22.513], [1.198, 1.934, 20.874], [4.611, 1.994, 20.817], [8.193, 0.848, 24.464], [6.441, 0.622, 20.417], [4.684, 3.659, 24.525], [1.183, 0.846, 24.47], [4.682, 2.224, 23.0], [9.939, 1.914, 19.041], [1.188, 7.472, 23.005], [9.885, 5.918, 20.284], [8.18, 3.658, 24.523], [7.952, 4.793, 20.164], [8.223, 7.191, 20.871], [2.974, 9.787, 18.707], [2.861, 4.402, 18.844], [9.931, 4.807, 24.1], [7.917, 5.371, 16.084], [6.455, 6.123, 20.422], [2.927, 0.811, 22.515], [9.981, 0.458, 20.385], [3.026, 7.252, 18.911], [8.329, 3.103, 19.161], [2.93, 4.807, 24.1], [2.932, 0.546, 20.478], [6.432, 3.339, 22.705], [1.251, 8.468, 19.152], [4.681, 6.098, 24.466], [1.178, 2.221, 22.998], [4.695, 8.907, 24.527], [6.432, 1.344, 17.09], [1.208, 7.224, 20.823], [6.434, 4.808, 24.094], [8.188, 8.907, 24.525], [6.439, 8.591, 22.704], [4.656, 8.529, 19.171], [1.106, 4.751, 20.577], [9.932, 6.067, 22.519], [2.932, 5.817, 20.352], [6.307, 7.382, 18.825], [9.942, 10.06, 24.096], [9.942, 8.589, 22.712], [2.823, 1.886, 18.989], [9.925, 4.397, 18.664], [8.148, 10.628, 16.438], [1.193, 8.904, 24.532], [3.019, 9.729, 12.45], [4.483, 3.196, 19.036], [1.144, 3.224, 19.171], [8.184, 2.223, 22.994], [6.441, 10.057, 24.095], [9.339, 7.8, 16.05], [8.121, 10.032, 20.183], [6.436, 0.815, 22.513], [8.18, 6.1, 24.472], [8.188, 7.474, 22.999], [4.685, 0.848, 24.468], [2.93, 3.335, 22.715], [9.937, 0.814, 22.509], [2.925, 6.063, 22.517], [4.75, 9.923, 20.625], [-0.005, 4.336, 13.864], [4.669, 7.295, 20.865], [5.542, 4.148, 14.8], [1.182, 6.096, 24.477], [2.94, 10.057, 24.1], [1.262, 9.859, 20.692], [9.931, 3.342, 22.707], [1.488, 1.088, 14.592], [10.123, 7.208, 18.792], [8.974, 2.121, 14.555], [8.153, 1.969, 20.894], [0.494, 7.367, 15.807], [1.478, 8.537, 16.701], [2.518, 0.834, 16.887], [0.705, 5.808, 16.506], [7.031, 9.7, 14.28], [8.906, 3.208, 12.433], [0.932, 6.907, 14.008], [4.58, 2.058, 17.149], [6.177, 5.228, 16.202], [2.871, 0.762, 13.617], [9.911, 3.731, 16.18], [6.417, 2.161, 19.046], [8.493, 0.35, 14.669], [1.171, 2.69, 17.125], [5.696, 4.558, 17.788], [7.834, 7.938, 12.71], [9.886, 9.931, 14.473], [10.317, 9.835, 18.651], [5.232, 8.257, 12.753], [8.282, 8.696, 18.214], [4.852, 4.78, 20.345], [6.071, 10.144, 18.311]]}, "notes_on_the_results": {"known_limit": "Where our DFT code holds a lanthanide's 4f shell in the core, it uses pslibrary's PAW files with an added f projector. That projector was set by agreement with VASP, so a repeat in VASP isn't wholly independent. "}, "run_times": ["melt and quench of 2 cells with the learned potential PET-MAD, 64 runs (170 atoms): 4,188 to 8,327 s each on 4 vCPUs (AMD EPYC).", "r²SCAN relaxation in our DFT code, 128 runs (170 atoms): 178 to 1,289 s each on 16 vCPUs (AMD EPYC, Intel Xeon).", "HSE06 single point in our DFT code, 4 runs (170 atoms): 519 to 1,327 s each on 16 vCPUs (AMD EPYC, Intel Xeon)."]}